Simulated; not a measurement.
{"formula": "BaLa2PdO5", "space_group": "P4/mbm", "property": "dielectric response", "method": {"name": "r²SCAN perturbation theory, at 0 K", "program": "dft", "known_error": "In our tests against measurements, in r²SCAN, electronic permittivities over 5, in transition metals' compounds, were typically 16% too high (12 crystals), and static ones from 20 to 40 were 16% off (20, mostly measured at room temperature)."}, "notes": ["The indices and the reflectance, at normal incidence, hold well below the gap and above the vibrations, and the polarisability is by Clausius and Mossotti's relation. A single permittivity is a mean over directions, and the single index and the reflectance follow from the mean electronic permittivity. The principal indices are listed lowest first, and the birefringence is their spread.", "Tensors have x along a and y in the plane of a and b, and a Born tensor is that of the atom at its site's listed position, with a row for each direction of the field. An element's sites are numbered in the structure's order.", "The listed frequencies are harmonic, at Γ and transverse, with each degenerate set given once. Stability away from Γ wasn't calculated.", "The remaining notes are on the crystal's structure and ground state.", "In our tests on compounds of Rh, Ir, Pd, Pt or Au with oxygen or a halogen, the gap in r²SCAN was typically 30 to 50% narrower than HSE06's, which may itself be too wide."], "caution": "Some of these results are doubtful; see the notes after them.", "values": {"static_permittivity": 29.3, "electronic_permittivity": 5.24, "ionic_permittivity": 24.0, "refractive_index": 2.29, "principal_refractive_indices": [2.257, 2.257, 2.35], "birefringence": 0.093, "reflectance_below_the_gap": 0.153, "electronic_polarisability_Å3_per_formula_unit": 19.7, "static_permittivity_tensor": [[30.7, 0, 0], [0, 30.7, 0], [0, 0, 26.5]], "electronic_permittivity_tensor": [[5.09, 0, 0], [0, 5.09, 0], [0, 0, 5.52]], "born_charges_e": [{"site": "Ba", "mean": 2.83, "tensor": [[2.88, -0.09, 0], [0.09, 2.88, 0], [0, 0, 2.72]]}, {"site": "La", "mean": 4.41, "tensor": [[4.47, 0.5, 0], [0.5, 4.47, 0], [0, 0, 4.28]]}, {"site": "Pd", "mean": 1.1, "tensor": [[0.46, -1.14, 0], [-1.14, 0.46, 0], [0, 0, 2.36]]}, {"site": "O1", "mean": -2.8, "tensor": [[-3.15, 0.37, 0], [-0.37, -3.15, 0], [0, 0, -2.1]]}, {"site": "O2", "mean": -2.48, "tensor": [[-2.28, -0.38, 0.53], [-0.38, -2.28, 0.53], [0.7, 0.7, -2.88]]}], "infrared_active_frequencies_cm-1": [77, 81, 82, 112, 144, 181, 193, 222, 248, 298, 326, 332, 394, 548, 611], "permittivity_that_each_adds": [0.57, 2.14, 4.47, 6.96, 2.05, 0.6, 0.4, 3.46, 1.07, 0.66, 0.41, 0.18, 0.07, 0.64, 0.36], "other_optical_frequencies_cm-1": [74, 79, 108, 113, 122, 149, 160, 163, 167, 202, 217, 231, 232, 277, 318, 324, 350, 363, 544, 574, 650, 662], "highest_polar_longitudinal_frequency_cm-1": 660}, "structure": {"cell": {"a": 6.886, "c": 5.939}, "sites": [["Ba", "2a", 0, 0, 0], ["La", "4h", 0.1747, 0.6747, 0.5], ["Pd", "2d", 0, 0.5, 0], ["O", "2b", 0, 0, 0.5], ["O", "8k", 0.3581, 0.8581, 0.2448]], "relaxed_in": "r²SCAN", "starting_structure": "a calculated one from the Open Quantum Materials Database"}, "ground_state": {"method": "r²SCAN", "program": "dft", "energy_above_hull_meV_per_atom": 0, "magnetic_order": "none"}, "notes_on_the_results": {"notes": ["The k-mesh may be coarse for the vibrations. It wasn't refined further, since a small error in their forces would change the static permittivity by under 4%.", "Of the 24.0 that the ions add to the mean permittivity, 6.96 comes from the vibration at 112 cm⁻¹ (kinetic energy 57% Pd, 24% La and 17% O), 4.47 from that at 82 cm⁻¹ (71% Ba, 13% O and 11% Pd) and 3.46 from that at 222 cm⁻¹ (70% O and 26% Pd). The lowest vibration that adds 0.1 or more is at 77 cm⁻¹ (92% Ba), and adds 0.57. The polar vibrations' mean frequency, weighted by what each adds and taken over inverse squares, is 113 cm⁻¹.", "The lowest optical vibration's kinetic energy is 100% La, and the highest one's 99% O.", "The structure's symmetry forbids piezoelectricity."]}, "run_times": {"this_property": ["r²SCAN DFPT Γ-point phonons, permittivity and Born charges with their ground state (18 atoms, 48 k-points, further k-points of its own for the field's response): 34 s on 16 vCPUs (AMD EPYC)."]}}